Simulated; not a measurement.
{"formula": "Cu2As2O7", "space_group": "C2/m", "property": "relaxed structure and formation energy", "method": {"name": "r²SCAN", "program": "dft", "known_error": "On oxides and halides in our tests, it missed measured formation enthalpies by 0.07 eV per atom and volumes by 1% on average. Its competing phases and elements may have used any of our builds. Put on one zero, their energies agreed within 0.13 meV per atom in nine of ten, but about one magnetic run in fifty ended in another state."}, "notes": ["The hull is built from a list of measured and predicted phases of these elements, in the same method. Most of those were relaxed by a learned potential and then loosely by DFT, which in a few left the potential's cell as it was.", "In our tests the cohesive energies of 22 transition metals missed by 0.4 eV per atom on average, and a compound carries its elements' errors in proportion.", "A label such as O1 counts that element's sites, in the structure's order.", "The formation energy is relative to fcc Cu, black As (not its usual form) and O₂ molecules.", "A real form can lie above another if it is made at high pressure or temperature. DFT can also misrank two forms, as r²SCAN puts rutile above anatase, and hcp Co above bcc.", "Its gap is called direct or indirect in the zone of the magnetic cell, which is twice as large as the crystal's primitive cell and folds its bands.", "r²SCAN can choose the wrong magnetic order, or give one to a crystal that really has none."], "caution": "Some of these results are doubtful; see the notes after them.", "values": {"formation_energy_eV_per_atom": -1.098, "energy_above_hull_meV_per_atom": 12, "cohesive_energy_eV_per_atom": 4.14, "band_gap_eV": 1.47, "gap_is_direct": false, "least_direct_gap_eV": 1.54, "density_g_per_cm3": 4.76, "volume_Å3_per_atom": 12.35, "magnetic_order": "antiferromagnetic", "kind_of_order_is_decided_in_this_method": true, "net_moment_μB_per_formula_unit": 0.0, "dimensions_of_bonding": 3, "is_polar": false, "nearest_neighbours_Å": {"As–O": 1.66, "Cu–O": 1.91}, "neighbours": {"Cu": "6 O (2 at 1.91, 2 at 1.98 and 2 at 2.69 Å)", "As": "4 O (2 at 1.66, 1 at 1.70 and 1 at 1.72 Å) [AsO₄ tetrahedron, angles 104 to 112°]", "O1": "2 As at 1.72 Å (180° apart)", "O2": "1 As at 1.70 Å and 2 Cu at 1.98 Å", "O3": "1 As at 1.66 Å and 2 Cu at 1.91 and 2.69 Å"}, "shortest_distances_of_other_pairs_Å": {"Cu–Cu": 3.07}, "lowest_mixture_of_other_formulas": [{"formula": "Cu3(AsO4)2", "space_group": "P-1", "share_of_atoms": 0.591, "formation_energy_eV_per_atom": -1.077, "structure_is_from": "the Materials Project"}, {"formula": "CuAs2O6", "space_group": "C2/m", "share_of_atoms": 0.409, "formation_energy_eV_per_atom": -1.157, "structure_is_from": "Alexandria"}], "energy_above_that_mixture_meV_per_atom": 12}, "measured": ["Measured at 673 K: a = 7.099 Å, b = 8.278 Å, c = 4.867 Å and β = 110.21° (Weil et al., Crystal Growth & Design, 2004; COD 4505378). That crystal was hot, and may have another form when cold. The relaxed one has no thermal expansion. The relaxed volume is 1.2% larger. In the measured cell, the relaxed fractional coordinates put every atom within 0.19 Å of its measured place.", "Measured on Cu2As2O7 (monoclinic): density 4.67 g/cm³.", "Measured on Cu2As2O7 (C2/c): volume 12.40 Å³/atom (293 K, diffraction)."], "structure": {"cell": {"a": 7.231, "b": 8.247, "c": 4.89, "beta": 111.35}, "sites": [["Cu", "4g", 0, 0.3136, 0], ["As", "4i", 0.2061, 0, 0.4049], ["O", "2c", 0, 0, 0.5], ["O", "4i", 0.3982, 0, 0.7334], ["O", "8j", 0.2072, 0.1676, 0.2158]], "relaxed_in": "r²SCAN", "before_relaxation": {"source": "a measured one from the Crystallography Open Database", "space_group": "C2/m", "cell": {"a": 7.099, "b": 8.278, "c": 4.867, "beta": 110.21}, "sites": [["Cu", "4g", 0, 0.314, 0], ["As", "4i", 0.204, 0, 0.405], ["O", "2c", 0, 0, 0.5], ["O", "4i", 0.397, 0, 0.738], ["O", "8j", 0.225, 0.165, 0.197]]}}, "notes_on_the_results": {"notes": ["DFT reaches this structure both by itself and after a learned potential has taken the relaxation's first steps. Its relaxation looked for no distortion of lower symmetry, except any that an order of spins or orbitals brings. A separate calculation of its harmonic phonons, in the same method, gave an imaginary mode. That may mean that the crystal would distort at 0 K, but in a metal or a magnet it can also be only an error of that calculation. These values are for the structure as given.", "Through its 6 O, Cu shares edges with 3 Cu, and corners with 6 As. Through its 4 O, As shares corners with 6 Cu and 1 As (As–O–As 180°).", "Another structure of this formula, a measured one (COD 4505377) in space group C2/c, lies 10 meV per atom below the crystal. That structure has a formation energy of −1.108 eV per atom and 12.6 Å³ per atom, and is listed with 22 atoms in its primitive cell. On its own mesh of k-points, that structure's gap is 1.5 eV in r²SCAN (a full calculation may find another magnetic order, and a gap that differs by about 1 eV).", "The relaxed crystal is itself among the listed phases, one from the Materials Project, and the Materials Project or the COD lists a sample in its space group.", "Without a U, the gap in r²SCAN of a compound with moments on an open d shell can be several times too narrow."]}, "run_times": {"relaxation_and_ground_state": ["The learned potential PET-MAD, first guess at the structure, which DFT may not use (11 atoms): 23 s on 4 vCPUs (AMD EPYC).", "r²SCAN single point, 7 runs (11 atoms): from 8 s (144 k-points, light settings) to 17 s (144 k-points, spin-polarised, light settings) on 4 vCPUs (AMD EPYC), summing to 76 s.", "r²SCAN single point, 13 runs (spin-polarised): from 6 s (22 atoms, 72 k-points, light settings) to 13 s (22 atoms, 144 k-points) on 16 vCPUs (AMD EPYC), summing to 1.9 min.", "r²SCAN relaxation, 3 runs (spin-polarised): from 10 s (11 atoms, 80 k-points, 6 steps) to 13 s (11 atoms, 144 k-points, 7 steps) on 16 vCPUs (AMD EPYC), summing to 33 s.", "r²SCAN single point with band energies, 3 runs (22 atoms, 144 k-points, spin-polarised): from 16 s (bands at 49 k-points) to 24 s (bands at 30 k-points) on 16 vCPUs (AMD EPYC), summing to 64 s.", "Together these used 62 vCPU-minutes."]}}